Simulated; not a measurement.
{"series": "H replaced by X (4.8 per nm², or 1 for each (1×1) cell of the unreconstructed face), on Si(110), with one H on each top Si atom", "what_changes": "the halogen X", "about": "These values are gathered from the members' own records, and the series may have further members that aren't given here. A pair of members is compared in the methods that have both. The methods disagree on it if two put it in opposite orders, each by more than any stated margin, and it's otherwise too close to tell if one is within that margin. Signs are counted likewise. A percentage is null where the mean size is within the margin. Agreement between methods doesn't show that they're right.", "quantities": [{"quantity": "the mean energy of H(surface) + HX(g) → X(surface) + H₂(g), in eV", "methods_and_checks": ["r²SCAN+rVV10, on the lowest structures that a search on learned potentials and DFT's relaxations found. A mean or a change counts from the starting surface. RPBE, rev-vdW-DF2 and HSE06 are single points on the r²SCAN+rVV10 structures and lattice, and of those only rev-vdW-DF2 has dispersion. The cell keeps the untreated lattice, so a modified layer can be strained. Energies have no zero-point, thermal or spin–orbit terms, and none is a barrier. Against measurements, r²SCAN+rVV10 overbound atoms on metals by a mean 12% of their bonds (28% for halogens), where RPBE erred by 5%, and its shifts of levels were off by 38%. Both missed our marks. No binding energy was checked on a semiconductor."], "members": [{"member": "F", "note": "The added atoms lie on the surface, and break none of its back bonds.", "r²SCAN+rVV10": -1.01, "RPBE": -0.82, "rev-vdW-DF2": -0.97, "HSE06": -0.8}, {"member": "Cl", "note": "The added atoms lie on the surface, and break none of its back bonds.", "r²SCAN+rVV10": -0.81, "RPBE": -0.5, "rev-vdW-DF2": -0.8, "HSE06": -0.57}, {"member": "Br", "note": "The added atoms lie on the surface, and break none of its back bonds.", "r²SCAN+rVV10": -0.84, "RPBE": -0.48, "rev-vdW-DF2": -0.83, "HSE06": -0.59}, {"member": "I", "note": "The added atoms lie on the surface, and break none of its back bonds.", "r²SCAN+rVV10": -0.77, "RPBE": -0.32, "rev-vdW-DF2": -0.76, "HSE06": -0.48}], "agreement": {"margin": 0.03, "all methods": {"on_each_member's_sign": {"agree": 4, "disagree": 0}, "on_each_pair's_order": {"agree": 5, "disagree": 0, "too_close_to_tell": 1}}, "RPBE against r²SCAN+rVV10": {"on_each_member's_sign": {"agree": 4, "disagree": 0}, "on_each_pair's_order": {"agree": 5, "disagree": 0, "too_close_to_tell": 1}, "mean_difference": 0.328, "mean_absolute_difference_as_percent_of_the_mean_size": 38.2, "mean_absolute_difference_in_changes_between_members_as_percent_of_their_mean_size": 110.7}, "rev-vdW-DF2 against r²SCAN+rVV10": {"on_each_member's_sign": {"agree": 4, "disagree": 0}, "on_each_pair's_order": {"agree": 5, "disagree": 0, "too_close_to_tell": 1}, "mean_difference": 0.0175, "mean_absolute_difference_as_percent_of_the_mean_size": 2.0, "mean_absolute_difference_in_changes_between_members_as_percent_of_their_mean_size": 12.0}, "HSE06 against r²SCAN+rVV10": {"on_each_member's_sign": {"agree": 4, "disagree": 0}, "on_each_pair's_order": {"agree": 5, "disagree": 0, "too_close_to_tell": 1}, "mean_difference": 0.248, "mean_absolute_difference_as_percent_of_the_mean_size": 28.9, "mean_absolute_difference_in_changes_between_members_as_percent_of_their_mean_size": 33.3}}}, {"quantity": "the rise of the vacuum level over the slab's inside, in eV", "methods_and_checks": ["r²SCAN+rVV10, on the lowest structures that a search on learned potentials and DFT's relaxations found. A mean or a change counts from the starting surface. RPBE, rev-vdW-DF2 and HSE06 are single points on the r²SCAN+rVV10 structures and lattice, and of those only rev-vdW-DF2 has dispersion. The cell keeps the untreated lattice, so a modified layer can be strained. Energies have no zero-point, thermal or spin–orbit terms, and none is a barrier. Against measurements, r²SCAN+rVV10 overbound atoms on metals by a mean 12% of their bonds (28% for halogens), where RPBE erred by 5%, and its shifts of levels were off by 38%. Both missed our marks. No binding energy was checked on a semiconductor."], "members": [{"member": "F", "r²SCAN+rVV10": 0.84, "RPBE": 0.8, "rev-vdW-DF2": 0.83, "HSE06": 0.9}, {"member": "Cl", "r²SCAN+rVV10": 0.81, "RPBE": 0.77, "rev-vdW-DF2": 0.78, "HSE06": 0.86}, {"member": "Br", "r²SCAN+rVV10": 0.72, "RPBE": 0.65, "rev-vdW-DF2": 0.68, "HSE06": 0.77}, {"member": "I", "r²SCAN+rVV10": 0.53, "RPBE": 0.46, "rev-vdW-DF2": 0.48, "HSE06": 0.58}], "agreement": {"margin": 0.03, "all methods": {"on_each_member's_sign": {"agree": 4, "disagree": 0}, "on_each_pair's_order": {"agree": 5, "disagree": 0, "too_close_to_tell": 1}}, "RPBE against r²SCAN+rVV10": {"on_each_member's_sign": {"agree": 4, "disagree": 0}, "on_each_pair's_order": {"agree": 5, "disagree": 0, "too_close_to_tell": 1}, "mean_difference": -0.055, "mean_absolute_difference_as_percent_of_the_mean_size": 7.6, "mean_absolute_difference_in_changes_between_members_as_percent_of_their_mean_size": 11.8}, "rev-vdW-DF2 against r²SCAN+rVV10": {"on_each_member's_sign": {"agree": 4, "disagree": 0}, "on_each_pair's_order": {"agree": 5, "disagree": 0, "too_close_to_tell": 1}, "mean_difference": -0.0325, "mean_absolute_difference_as_percent_of_the_mean_size": 4.5, "mean_absolute_difference_in_changes_between_members_as_percent_of_their_mean_size": 12.7}, "HSE06 against r²SCAN+rVV10": {"on_each_member's_sign": {"agree": 4, "disagree": 0}, "on_each_pair's_order": {"agree": 5, "disagree": 0, "too_close_to_tell": 1}, "mean_difference": 0.0525, "mean_absolute_difference_as_percent_of_the_mean_size": 7.2, "mean_absolute_difference_in_changes_between_members_as_percent_of_their_mean_size": 2.9}}}, {"quantity": "the energy to take off SiX(g), in eV", "methods_and_checks": ["r²SCAN+rVV10. Each value is one local removal from the lowest structure that a search found, with ligands from within 5 Å. What stays behind was only relaxed, so a value is an upper bound, and can jump by several eV between members with the atom that was within reach and how well its hole heals. All the methods share those structures, so their agreement doesn't make such a jump a trend in etching. None has been checked against a measurement. RPBE, rev-vdW-DF2 and HSE06 are single points on the r²SCAN+rVV10 structures and lattice, and of those only rev-vdW-DF2 has dispersion. The cell keeps the untreated lattice, so a modified layer can be strained. Energies have no zero-point, thermal or spin–orbit terms, and none is a barrier."], "members": [{"member": "F", "note": "Bonds cut: 3 Si–Si. It had 1 of its 1 ligand already. Its own record lists a doubt.", "r²SCAN+rVV10": 5.65, "RPBE": 4.57, "rev-vdW-DF2": 5.1, "HSE06": 5.45}, {"member": "Cl", "note": "Bonds cut: 3 Si–Si. It had 1 of its 1 ligand already. Its own record lists a doubt.", "r²SCAN+rVV10": 5.55, "RPBE": 4.2, "rev-vdW-DF2": 5.04, "HSE06": 5.26}, {"member": "Br", "note": "Bonds cut: 3 Si–Si. It had 1 of its 1 ligand already. Its own record lists a doubt.", "r²SCAN+rVV10": 5.46, "RPBE": 4.03, "rev-vdW-DF2": 4.94, "HSE06": 5.14}, {"member": "I", "note": "Bonds cut: 3 Si–Si. It had 1 of its 1 ligand already. Its own record lists a doubt.", "r²SCAN+rVV10": 5.19, "RPBE": 3.64, "rev-vdW-DF2": 4.7, "HSE06": 4.84}], "agreement": {"margin": 0.03, "all methods": {"on_each_member's_sign": {"agree": 4, "disagree": 0}, "on_each_pair's_order": {"agree": 6, "disagree": 0}}, "RPBE against r²SCAN+rVV10": {"on_each_member's_sign": {"agree": 4, "disagree": 0}, "on_each_pair's_order": {"agree": 6, "disagree": 0}, "mean_difference": -1.35, "mean_absolute_difference_as_percent_of_the_mean_size": 24.8, "mean_absolute_difference_in_changes_between_members_as_percent_of_their_mean_size": 101.4}, "rev-vdW-DF2 against r²SCAN+rVV10": {"on_each_member's_sign": {"agree": 4, "disagree": 0}, "on_each_pair's_order": {"agree": 6, "disagree": 0}, "mean_difference": -0.518, "mean_absolute_difference_as_percent_of_the_mean_size": 9.5, "mean_absolute_difference_in_changes_between_members_as_percent_of_their_mean_size": 12.9}, "HSE06 against r²SCAN+rVV10": {"on_each_member's_sign": {"agree": 4, "disagree": 0}, "on_each_pair's_order": {"agree": 6, "disagree": 0}, "mean_difference": -0.29, "mean_absolute_difference_as_percent_of_the_mean_size": 5.3, "mean_absolute_difference_in_changes_between_members_as_percent_of_their_mean_size": 32.7}}}, {"quantity": "the energy to take off SiX₂(g), in eV", "methods_and_checks": ["r²SCAN+rVV10. Each value is one local removal from the lowest structure that a search found, with ligands from within 5 Å. What stays behind was only relaxed, so a value is an upper bound, and can jump by several eV between members with the atom that was within reach and how well its hole heals. All the methods share those structures, so their agreement doesn't make such a jump a trend in etching. None has been checked against a measurement. RPBE, rev-vdW-DF2 and HSE06 are single points on the r²SCAN+rVV10 structures and lattice, and of those only rev-vdW-DF2 has dispersion. The cell keeps the untreated lattice, so a modified layer can be strained. Energies have no zero-point, thermal or spin–orbit terms, and none is a barrier."], "members": [{"member": "F", "note": "Bonds cut: 3 Si–Si and 1 Si–F. It had 1 of its 2 ligands, and took 1 from other atoms.", "r²SCAN+rVV10": 4.6, "RPBE": 3.45, "rev-vdW-DF2": 3.98, "HSE06": 4.27}, {"member": "Cl", "note": "Bonds cut: 3 Si–Si and 1 Si–Cl. It had 1 of its 2 ligands, and took 1 from other atoms. Its own record lists a doubt.", "r²SCAN+rVV10": 5.21, "RPBE": 3.6, "rev-vdW-DF2": 4.68, "HSE06": 4.84}, {"member": "Br", "note": "Bonds cut: 3 Si–Si and 1 Si–Br. It had 1 of its 2 ligands, and took 1 from other atoms. Its own record lists a doubt.", "r²SCAN+rVV10": 5.19, "RPBE": 3.43, "rev-vdW-DF2": 4.64, "HSE06": 4.76}, {"member": "I", "note": "Bonds cut: 1 Si–I and 3 Si–Si. It had 1 of its 2 ligands, and took 1 from other atoms.", "r²SCAN+rVV10": 4.58, "RPBE": 2.6, "rev-vdW-DF2": 3.97, "HSE06": 3.89}], "agreement": {"margin": 0.03, "all methods": {"on_each_member's_sign": {"agree": 4, "disagree": 0}, "on_each_pair's_order": {"agree": 3, "disagree": 0, "too_close_to_tell": 3}}, "RPBE against r²SCAN+rVV10": {"on_each_member's_sign": {"agree": 4, "disagree": 0}, "on_each_pair's_order": {"agree": 3, "disagree": 0, "too_close_to_tell": 3}, "mean_difference": -1.62, "mean_absolute_difference_as_percent_of_the_mean_size": 33.2, "mean_absolute_difference_in_changes_between_members_as_percent_of_their_mean_size": 106.5}, "rev-vdW-DF2 against r²SCAN+rVV10": {"on_each_member's_sign": {"agree": 4, "disagree": 0}, "on_each_pair's_order": {"agree": 4, "disagree": 0, "too_close_to_tell": 2}, "mean_difference": -0.578, "mean_absolute_difference_as_percent_of_the_mean_size": 11.8, "mean_absolute_difference_in_changes_between_members_as_percent_of_their_mean_size": 13.3}, "HSE06 against r²SCAN+rVV10": {"on_each_member's_sign": {"agree": 4, "disagree": 0}, "on_each_pair's_order": {"agree": 4, "disagree": 0, "too_close_to_tell": 2}, "mean_difference": -0.455, "mean_absolute_difference_as_percent_of_the_mean_size": 9.3, "mean_absolute_difference_in_changes_between_members_as_percent_of_their_mean_size": 46.0}}}, {"quantity": "the energy to take off SiX₄(g), in eV", "methods_and_checks": ["r²SCAN+rVV10. Each value is one local removal from the lowest structure that a search found, with ligands from within 5 Å. What stays behind was only relaxed, so a value is an upper bound, and can jump by several eV between members with the atom that was within reach and how well its hole heals. All the methods share those structures, so their agreement doesn't make such a jump a trend in etching. None has been checked against a measurement. RPBE, rev-vdW-DF2 and HSE06 are single points on the r²SCAN+rVV10 structures and lattice, and of those only rev-vdW-DF2 has dispersion. The cell keeps the untreated lattice, so a modified layer can be strained. Energies have no zero-point, thermal or spin–orbit terms, and none is a barrier."], "members": [{"member": "F", "note": "Bonds cut: 3 Si–Si and 3 Si–F. It had 1 of its 4 ligands, and took 3 from other atoms.", "r²SCAN+rVV10": 4.28, "RPBE": 3.51, "rev-vdW-DF2": 4.17, "HSE06": 4.1}, {"member": "Cl", "note": "Bonds cut: 3 Si–Si and 3 Si–Cl. It had 1 of its 4 ligands, and took 3 from other atoms.", "r²SCAN+rVV10": 5.63, "RPBE": 3.91, "rev-vdW-DF2": 5.43, "HSE06": 5.1}, {"member": "Br", "note": "Bonds cut: 3 Si–Si and 3 Si–Br. It had 1 of its 4 ligands, and took 3 from other atoms.", "r²SCAN+rVV10": 5.92, "RPBE": 4.02, "rev-vdW-DF2": 5.82, "HSE06": 5.31}, {"member": "I", "note": "Bonds cut: 3 Si–Si and 3 Si–I. It had 1 of its 4 ligands, and took 3 from other atoms. Its own record lists a doubt.", "r²SCAN+rVV10": 5.85, "RPBE": 3.44, "rev-vdW-DF2": 5.62, "HSE06": 5.18}], "agreement": {"margin": 0.03, "all methods": {"on_each_member's_sign": {"agree": 4, "disagree": 0}, "on_each_pair's_order": {"agree": 4, "disagree": 2}}, "RPBE against r²SCAN+rVV10": {"on_each_member's_sign": {"agree": 4, "disagree": 0}, "on_each_pair's_order": {"agree": 4, "disagree": 2}, "mean_difference": -1.7, "mean_absolute_difference_as_percent_of_the_mean_size": 31.4, "mean_absolute_difference_in_changes_between_members_as_percent_of_their_mean_size": 99.2}, "rev-vdW-DF2 against r²SCAN+rVV10": {"on_each_member's_sign": {"agree": 4, "disagree": 0}, "on_each_pair's_order": {"agree": 6, "disagree": 0}, "mean_difference": -0.16, "mean_absolute_difference_as_percent_of_the_mean_size": 3.0, "mean_absolute_difference_in_changes_between_members_as_percent_of_their_mean_size": 9.3}, "HSE06 against r²SCAN+rVV10": {"on_each_member's_sign": {"agree": 4, "disagree": 0}, "on_each_pair's_order": {"agree": 6, "disagree": 0}, "mean_difference": -0.498, "mean_absolute_difference_as_percent_of_the_mean_size": 9.2, "mean_absolute_difference_in_changes_between_members_as_percent_of_their_mean_size": 30.2}}}]}